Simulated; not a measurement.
{"formula": "Ag2MgSnS4", "space_group": "P-42m", "property": "elastic stiffness", "method": {"name": "r²SCAN, from the stresses under strains of about 1% with the atoms relaxed, at 0 K", "program": "dft", "known_error": "In our tests of r²SCAN on semiconductors and insulators without moments, the bulk modulus was typically 6% from the measured one (167 crystals), and the shear modulus 4%, mostly too high (57)."}, "notes": ["The constants are the independent ones, in Voigt's notation, with x along a and y in the plane of a and b.", "The first three moduli are a polycrystal's, as Hill's means of Reuss's and Voigt's bounds, and they give the sound speeds and the Debye temperature. The hydrostatic bulk modulus is a single crystal's, in the limit of zero pressure. The minimum conductivity is Cahill's estimate of what vibrations alone would carry in the same solid fully disordered, at high temperature, and isn't the crystal's.", "An elastically stable crystal can still have unstable vibrations.", "The values leave out spin–orbit coupling.", "The remaining notes are on the crystal's structure and ground state.", "r²SCAN puts Cu's and Ag's filled d levels too high, so such a compound's gap is typically 0.6 to 1.1 eV too narrow, and can close."], "caution": "The crystal's structure or ground state is in some doubt; see the notes after the results.", "structure": {"cell": {"a": 5.65, "c": 5.98}, "sites": [["Ag", "2e", 0.5, 0, 0], ["Mg", "1b", 0.5, 0.5, 0.5], ["Sn", "1c", 0, 0, 0.5], ["S", "4n", 0.2471, 0.2471, 0.2653]], "relaxed_in": "r²SCAN", "starting_structure": "a calculated one, made by putting other elements into a structure from the Materials Project or the Crystallography Open Database and relaxing it with the learned potential PET-OMat"}, "values": {"bulk_modulus_GPa": 57.2, "shear_modulus_GPa": 15.3, "young_modulus_GPa": 42.2, "poisson_ratio": 0.38, "elastically_stable": true, "elastic_constants_GPa": {"C11": 67.8, "C12": 52.4, "C13": 50.4, "C33": 72.8, "C44": 20.6, "C66": 24.4}, "density_g_per_cm3": 4.24, "hydrostatic_bulk_modulus_GPa": 57.2, "bulk_modulus_bounds_GPa": [57.2, 57.2], "shear_modulus_bounds_GPa": [13.8, 16.8], "universal_anisotropy_index": 1.1, "bulk_over_shear_modulus": 3.74, "young_moduli_along_x_y_z_GPa": [23.6, 23.6, 30.5], "linear_compressibilities_along_x_y_z_per_TPa": [6.1, 6.1, 5.29], "longitudinal_sound_speed_km_per_s": 4.28, "transverse_sound_speed_km_per_s": 1.9, "mean_sound_speed_km_per_s": 2.15, "debye_temperature_K": 222, "minimum_lattice_thermal_conductivity_W_per_m_K": 0.54}, "ground_state": {"method": "r²SCAN", "program": "dft", "energy_above_hull_meV_per_atom": 22, "magnetic_order": "none"}, "notes_on_the_results": {"notes": ["The remaining notes are on the crystal's structure and ground state.", "Another structure of this formula, one from Alexandria in space group I-4, lies 17 meV per atom below the crystal."]}, "run_times": {"this_property": ["r²SCAN relaxation in a fixed cell for the elastic constants, 5 runs (8 atoms, 288 k-points): from 11 s (2 steps) to 30 s (5 steps) on 16 vCPUs (AMD EPYC), summing to 1.8 min.", "r²SCAN single point for the elastic constants (8 atoms, 288 k-points): 15 s on 4 vCPUs (AMD EPYC).", "Together these used 30 vCPU-minutes."]}}